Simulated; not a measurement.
{"formula": "BaYGe4N7", "space_group": "P6_3mc", "property": "band gap under pressure", "method": {"name": "r²SCAN, from cells of slightly less and more volume with the shape and atoms relaxed, at 0 K", "program": "dft", "known_error": "In our tests of r²SCAN on nine mostly stiff crystals without moments, the gap's dE/d ln V was on average 1.0 eV from the measured one and its dE/dP 7 meV per GPa, though a soft crystal's error per GPa can be many times that."}, "notes": ["The remaining notes are on the crystal's structure and ground state.", "The gap in r²SCAN is typically 20 to 30% too narrow, by our tests."], "values": {"gap_slope_with_pressure_meV_per_GPa": 47.0, "gap_slope_with_log_volume_eV": -7.39, "least_direct_gap_slope_with_log_volume_eV": -7.39, "hydrostatic_bulk_modulus_GPa": 157}, "structure": {"cell": {"a": 6.288, "c": 10.272}, "sites": [["Ba", "2b", "1/3", "2/3", 0], ["Y", "2b", "1/3", "2/3", 0.3724], ["Ge", "2a", 0, 0, 0.448], ["Ge", "6c", 0.1734, 0.8266, 0.6828], ["N", "2a", 0, 0, 0.2563], ["N", "6c", 0.1581, 0.8419, 0.5053], ["N", "6c", 0.4933, 0.5067, 0.7398]], "relaxed_in": "r²SCAN", "starting_structure": "a guess, made by putting other elements into another crystal's structure, and relaxing or resizing it with learned potentials"}, "ground_state": {"method": "r²SCAN", "program": "dft", "energy_above_hull_meV_per_atom": 0, "band_gap_eV": 1.98, "magnetic_order": "none"}, "notes_on_the_results": {"notes": ["With 2% less and more volume (steps of 0.02 in ln V), and the shape and atoms relaxed, the pressure changes by +3.29 and −3.00 GPa, which is a bulk modulus of 157 GPa. Each 1% of volume changes a by 0.34% and c by 0.32%.", "The r²SCAN gap changes by +149 meV when squeezed and by −146 meV when stretched, so dE/d ln V is −7.39 eV and dE/dP is 47.0 meV per GPa.", "The gap stays direct, so the least direct gap has nearly the same slope."]}, "run_times": {"this_property": ["r²SCAN relaxation in a fixed cell, 5 runs (26 atoms, 144 k-points): from 17 s (2 steps) to 32 s (6 steps) on 16 vCPUs (AMD EPYC), summing to 1.9 min.", "r²SCAN single point with band energies, 3 runs (26 atoms, 48 k-points, bands at 34 k-points): 13 to 15 s each on 16 vCPUs (AMD EPYC), summing to 43 s.", "Together these used 43 vCPU-minutes."]}}